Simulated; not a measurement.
{"property": "XPS core-level shifts at a defect", "host": "4H-SiC", "formula": "SiC", "space_group": "P6_3mc", "defect": "C on a site of Si next to Mg on a site of Si", "symbol": "C_Si–Mg_Si(-2)", "charge": -2, "series": ["Core-level shifts of Mg in 4H-SiC", "Core-level shifts of the host's atoms around a guest on a site of Si next to C on a site of Si in 4H-SiC"], "method": "Every value is calculated by DFT, and not measured, in the plane-wave PAW program VASP 6.6.1. The cell has 160 sites, on a lattice from r²SCAN in our DFT code, with one mean-value k-point, a cutoff of 410 eV and the PAW files C, Mg_GW and Si_GW. The start is the lowest state of this charge in an earlier search of many sites, shapes and spins, in r²SCAN and HSE06. Its relaxation is in the meta-GGA r²SCAN, as a closed shell. That state's bonds, charges and core levels are used to choose at most three atoms, within 5.5 Å of the defect. On that structure, r²SCAN, the screened hybrid HSE06 and the GGA PBEsol give each one's binding energy as the difference of two total energies (ΔSCF), without and with a whole core hole. Its electron leaves the cell, the valence electrons relax, and the atoms and the other core electrons are held. The hole has no spin, and there is no spin–orbit coupling. Such an energy holds a constant of the PAW file, so only its shift is given, from a reference in the same supercell. Our own code aligns each cell with the perfect one by its far atoms' core levels, and takes out the potential of a charged defect's images, as Kumagai and Oba's point charges (Phys. Rev. B 89, 195205) in the crystal's calculated static permittivity. Bader charges are from critic2, with the smooth valence density summed in the whole density's basins, so they can differ from all-electron ones. The warm-ups start from neutral atoms' density, which in a charged cell draws a harmless warning from VASP's mixer (BRMIX).", "definitions": "A positive shift is to a higher binding energy. It's that between two peaks of one sample, with one Fermi level, in the limit of few defects. A defect that moves the Fermi level also moves all the peaks together, which isn't counted. A charged defect's own potential is counted, with no screening by free carriers or by a nearby defect of the other sign. The initial-state part is from the Kohn–Sham core level in the ground state, and the screening part is the rest, which is negative where the electrons screen the hole better than at the reference. The final state is the one that an SCF with a closed shell reached, and there are no satellites, widths or intensities. Few atoms lie beside a dilute defect, so a shift doesn't show that its peak could be seen. A small v is a vacancy.", "lab_check": "This method missed its lab check, whose mark was a mean miss of 25%. On 36 shifts of a host's atom with one or two known bonds changed, r²SCAN's mean miss was 0.63 eV, or 56% of the measured shifts' mean size (59% in HSE06 and 52% in PBEsol). Of the 34 that were measured at 0.3 eV or more, it gave 33 the right sign and 1 almost no shift, but it gave the smaller shift of Si–H in silicon the wrong sign. All are lines of O, C, Si, Ge or As, so no metal's line was checked, and none was measured at a lone defect in a bulk crystal. They are of the same bond at a surface, at an interface or in a film, where its strain, screening and charge differ. Our shift was too large in 13 of the 14 where our defect was charged (mostly O–H), and too small in 15 of the 22 where it was neutral. On 6 shifts between two forms of a guest, mostly in heavily doped or implanted samples, r²SCAN's mean miss was 2.55 eV (89%), with every sign right. Most of that miss is from two shifts in SiO₂ between forms of opposite charge, which it made about 2.5 times too large.", "known_error": "In our tests in r²SCAN, a cell about twice as large moved 35 shifts at 16 charged defects by a mean 0.02 eV (1.5% of their mean size) and at most 0.08, and 12 shifts at 6 neutral ones by a mean 0.04 eV (6%) and at most 0.15, at a deep defect in silicon. A cutoff of 600 eV with harder PAW files for the light elements moved 20 shifts by a mean 0.01 eV (0.7%). Like atoms' core levels in the perfect cells differ by up to 0.04 eV, and mostly by under 0.01, so a shift of under 0.1 eV means little. Searching 61 defects again, with three times the random moves, found a lower state at 7 of their 183 stable charges (4%).", "notes": ["In our test on one pair of gas molecules, the frozen core of this PAW file for Mg made the Mg 2p shift 13% larger than all-electron ΔSCF's in PySCF."], "lines": [{"line": "Mg 2p", "atom": "Mg2", "which": "the defect's own Mg", "neighbours_in_r²SCAN": "4 C at 2.08 to 2.12 Å", "Bader_charge_in_r²SCAN_e": 1.56, "against": "the line of Mg_Si(-2) in the same crystal", "shift_eV": {"r²SCAN": 0.04, "HSE06": 0.03, "PBEsol": 0.03}, "agreement_between_methods": "The three methods agree that it's within 0.1 eV of zero. They span 0.01 eV.", "parts_in_r²SCAN_eV": {"initial_state": 0.05, "screening": -0.01}, "alignment_and_images_included_in_r²SCAN_eV": -0.05, "reference_sites_in_r²SCAN": [{"neighbours": "4 C at 2.08 to 2.10 Å", "Bader_charge_e": 1.56}]}, {"line": "C 1s", "atom": "C1", "which": "part of the defect itself, on no site of C's own or sharing one", "neighbours_in_r²SCAN": "4 C at 1.59 to 1.71 Å", "Bader_charge_in_r²SCAN_e": 0.09, "against": "the mean line of C's sites in the perfect crystal", "shift_eV": {"r²SCAN": 2.49, "HSE06": 2.55, "PBEsol": 2.36}, "agreement_between_methods": "The three methods agree on the sign. They span 0.19 eV, or 8% of their mean size.", "parts_in_r²SCAN_eV": {"initial_state": 2.65, "screening": -0.16}, "alignment_and_images_included_in_r²SCAN_eV": -0.76, "reference_sites_in_r²SCAN": [{"share": 0.5, "neighbours": "4 Si at 1.88 to 1.90 Å", "Bader_charge_e": -2.73, "shift_from_the_mean_eV": -0.03}, {"share": 0.5, "neighbours": "4 Si at 1.89 Å", "Bader_charge_e": -2.73, "shift_from_the_mean_eV": 0.03}]}, {"line": "C 1s", "atom": "C7", "which": "of the C at and around the defect, the one with the largest negative initial-state shift, which is on or near a site of its own, 2.1 Å from the nearest part of the defect", "neighbours_in_r²SCAN": "3 Si at 1.80 to 1.81 Å and 1 Mg at 2.08 Å", "Bader_charge_in_r²SCAN_e": -2.76, "against": "the line of C on the same kind of site in the perfect crystal", "shift_eV": {"r²SCAN": -2.04, "HSE06": -2.06, "PBEsol": -1.94}, "shift_from_the_mean_line_of_all_its_sites_eV": {"r²SCAN": -2.06, "HSE06": -2.09, "PBEsol": -1.97}, "agreement_between_methods": "The three methods agree on the sign. They span 0.12 eV, or 6% of their mean size.", "parts_in_r²SCAN_eV": {"initial_state": -2.03, "screening": -0.01}, "alignment_and_images_included_in_r²SCAN_eV": -0.74, "reference_sites_in_r²SCAN": [{"is_this_atom's": true, "share": 0.5, "neighbours": "4 Si at 1.88 to 1.90 Å", "Bader_charge_e": -2.73, "shift_from_the_mean_eV": -0.03}, {"share": 0.5, "neighbours": "4 Si at 1.89 Å", "Bader_charge_e": -2.73, "shift_from_the_mean_eV": 0.03}]}], "structure_in_r²SCAN": {"shape": "One C lies on a 4-fold site of Si, with 4 C at 1.59 to 1.71 Å. One Mg lies on a 4-fold site of Si, with 4 C at 2.08 to 2.12 Å. Those two atoms are 3.07 Å apart. The site of Si that holds C is of kind 1 of 2, which has 4 C at 1.88 to 1.89 Å in the perfect crystal. The site of Si that holds Mg is of kind 1 of 2, which has 4 C at 1.88 to 1.89 Å in the perfect crystal.", "largest_force_eV_per_Å": 0.02, "triplet_above_the_closed_shell_at_this_structure_and_k_point_eV": 2.39, "nearest_and_most_shifted_atoms": {"columns": "atom, x, y and z (Å from the defect's middle), Bader charge (e), and initial-state shift (eV; C 1s, Mg 2p and Si 2p) from its own site in the perfect crystal, or for one of the defect's own atoms from its reference", "rows": ["C1 0.758 -1.337 0.007 +0.09 +2.65", "Mg2 -0.758 1.337 -0.007 +1.56 +0.05", "C3 -0.576 -0.696 -0.585 -1.97 -1.27", "C4 0.801 -2.906 -0.520 -2.03 -0.03", "C5 2.141 -0.507 -0.535 -2.03 +0.04", "C6 0.770 -1.298 1.716 -2.04 +0.04", "C7 0.932 2.367 -0.660 -2.76 -2.03", "C8 -0.774 1.379 2.089 -2.75 -1.92", "C9 -2.467 2.362 -0.659 -2.76 -1.95", "Si10 -2.212 -1.314 0.026 +2.71 -0.91", "Si11 -0.718 -0.449 -2.420 +2.70 -0.94", "Si12 -0.748 -3.911 0.038 +2.71 -0.57", "Si13 0.780 -3.027 -2.452 +2.69 -0.55", "Si14 2.302 -3.916 0.041 +2.72 -0.73", "Si15 2.265 1.356 0.021 +2.72 -0.92", "Si16 -0.751 -2.162 2.498 +2.70 -0.64", "Si17 0.792 2.278 -2.466 +2.74 -0.99", "Si18 -2.325 2.275 -2.467 +2.73 -0.95", "Si19 0.792 4.033 0.016 +2.75 -0.95"]}, "references": {"Mg_Si(-2)": "One Mg lies on a 4-fold site of Si, with 4 C at 2.08 to 2.10 Å. The site of Si that holds Mg is of kind 1 of 2, which has 4 C at 1.88 to 1.89 Å in the perfect crystal."}, "primitive_cell_Å": ["3.0779 0.0000 0.0000", "-1.5390 2.6655 0.0000", "0.0000 0.0000 10.0772"], "supercell_matrix": [[0, 4, 0], [2, -1, -1], [-5, -2, 0]], "nearest_image_Å": 12.3}, "run_times": ["r²SCAN relaxation in VASP, with core levels and a triplet's single point, 2 runs (160 atoms): 542 to 731 s each on 16 vCPUs (AMD EPYC).", "r²SCAN relaxation of the perfect cell in VASP, with core levels and Bader charges (160 atoms): 369 s on 16 vCPUs (AMD EPYC).", "r²SCAN single point in VASP, and its Bader charges in critic2, 3 runs (160 atoms): 202 to 228 s each on 16 vCPUs (AMD EPYC, Intel Xeon).", "r²SCAN single points without a core hole and with each, in VASP, from a semilocal warm-up, 3 runs (160 atoms): 752 to 1,227 s each on 16 vCPUs (AMD EPYC, Intel Xeon).", "HSE06 single point without a core hole, in VASP, from a semilocal warm-up, 3 runs (160 atoms): 416 to 671 s each on 16 vCPUs (AMD EPYC, Intel Xeon).", "HSE06 single point with a core hole, in VASP, from a semilocal warm-up, 6 runs (160 atoms): 503 to 755 s each on 16 vCPUs (AMD EPYC, Intel Xeon).", "PBEsol single points without a core hole and with each, in VASP, from a semilocal warm-up, 3 runs (160 atoms): 136 to 371 s each on 16 vCPUs (AMD EPYC).", "PBEsol single point without a core hole, in VASP, from a semilocal warm-up (160 atoms): 72 s on 16 vCPUs (AMD EPYC)."]}